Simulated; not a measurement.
{"formula": "Ba4Mn3AmO12", "space_group": "R-3m", "property": "effective masses", "method": {"name": "r²SCAN+U without spin–orbit coupling or phonons, as the bare bands' conductivity masses, averaged over each edge's carriers at 300 K", "program": "The DFT code and BoltzTraP2 26.3.1"}, "notes": ["A carrier's mass is the harmonic mean over directions.", "The distance to the next band is the least at one k-point, among the states within 0.1 eV of the edge.", "The masses are averaged over magnetic domains.", "The moments are held in their order, which a real crystal may have lost at 300 K. Another order, even of nearly the same energy, can halve or double a heavy mass.", "Values are capped at 50 mₑ. A heavier mass is only rough, and the interpolation's noise can make it far too light.", "These masses can depend strongly on the U, and with the same U two codes differed by a quarter in one of our tests. Real carriers in such a crystal may hop as small polarons, which are left out.", "In reality an actinide's 5f bands are much changed by spin–orbit coupling and by correlation, which are left out, so the figures for any edge that is made of them are only a rough guide.", "The remaining notes are on the crystal's structure and ground state.", "Nearly all the compounds of Am from which the hull is built are copies of like elements' compounds, so a missing competing phase is likelier than usual.", "A partly filled 5f shell has several states in r²SCAN, and a calculation can end in one that is up to 0.1 eV per atom above the lowest, with another gap and another ranking of the magnetic orders. In our tests against measurement, r²SCAN bound trivalent americium too weakly, by about 0.8 eV for each Am atom, and tetravalent by 0.4. So it can make americium divalent where it really isn't.", "The ground state's moments on americium are the spins alone, without the orbital moments that spin–orbit coupling brings. In trivalent americium, the usual kind, the orbital moment cancels the spin, so americium may really have no moment.", "r²SCAN puts the filled 5f levels of americium too high and the empty ones too low, so the real gap may be much wider than r²SCAN's, as it was by 1.5 to 2 eV in our tests of three dioxides.", "With spin–orbit coupling a gap in r²SCAN+U is usually too narrow, so it needn't be nearer the real one than the gap without.", "r²SCAN+U can choose the wrong magnetic order, or give one to a crystal that really has none."], "caution": "Some of these results are doubtful; see the notes after them.", "values": {"electron_mass_mₑ": 28, "electron_masses_by_direction_mₑ": {"in the ab plane": 21, "along c": "over 50"}, "electron_density_of_states_mass_mₑ": 19, "effective_density_of_conduction_states_at_300_K_per_cm3": 2.1e+21, "distance_to_the_next_conduction_band_of_its_spin_eV": 0.0, "hole_mass_mₑ": 21, "hole_masses_by_direction_mₑ": {"in the ab plane": 14, "along c": "over 50"}, "hole_density_of_states_mass_mₑ": 11, "effective_density_of_valence_states_at_300_K_per_cm3": 9.4e+20, "distance_to_the_next_valence_band_of_its_spin_eV": 0.0}, "structure": {"cell": {"a": 5.805, "c": 28.605}, "sites": [["Ba", "6c", 0, 0, 0.2174], ["Ba", "6c", 0, 0, 0.3691], ["Mn", "3a", 0, 0, 0], ["Mn", "6c", 0, 0, 0.0873], ["Am", "3b", 0, 0, 0.5], ["O", "18h", 0.1462, 0.8538, 0.9578], ["O", "18h", 0.157, 0.843, 0.1225]], "relaxed_in": "r²SCAN+U (U = 1.7 eV on Mn)", "starting_structure": "a guess, made by putting other elements into another crystal's structure, with its cell estimated from like compounds, by learned potentials and a fit to DFT's volumes"}, "ground_state": {"method": "r²SCAN+U", "program": "dft", "energy_above_hull_meV_per_atom": 0, "magnetic_order": "antiferromagnetic"}, "notes_on_the_results": {"notes": ["Electrons: 21.1 mₑ in the ab plane and 74 along c, with a harmonic mean of 27.7. Their density-of-states mass, with all bands and valleys, is 19.0 mₑ. At the edge's own wavevector, the next band of its spin lies 0.08 eV higher. Among the states within 0.1 eV of the edge, that vertical distance falls to zero.", "Holes: 14.3 mₑ in the ab plane and 160 along c, with a harmonic mean of 20.5. Their density-of-states mass, with all bands and valleys, is 11.2 mₑ. At the edge's own wavevector, the next band of its spin lies 0.11 eV lower. Among the states within 0.1 eV of the edge, that vertical distance falls to zero.", "The gap of these bands, 1.24 eV, is well under HSE06's, 2.90, so their edges may be other states than the real ones, or have other shapes.", "The magnetic cell is twice as large as the crystal's primitive cell. That folds the bands, so the next band can be the same one, brought from another wavevector.", "The remaining notes are on the crystal's structure and ground state.", "In its magnetic order, a distortion strains the crystal by up to 0.3% and shifts atoms by up to 0.08 Å, which is averaged out in the structure that is given.", "The ground state's band edges weren't searched for again with spin–orbit coupling, so its gap with that may be too wide."], "on_the_method": {"known_error": "We have no test on magnets or on bands as narrow as its electrons' and holes', whose masses depend strongly on the functional and the U, and whose real carriers often hop as small polarons."}}, "run_times": {"this_property": ["r²SCAN+U single point with band energies, 7 runs (40 atoms, 80 k-points, spin-polarised): from 2.4 min (bands at 1 k-point) to 11 min (bands at 160 k-points) on 16 vCPUs, summing to 41 min.", "BoltzTraP2, band interpolation and Boltzmann transport (40 atoms, 12 bands, 153 irreducible k-points): 4 s on 4 vCPUs (Intel Xeon).", "Together these used 11 vCPU-hours."]}}